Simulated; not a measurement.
{"formula": "Pd3AgZn4", "space_group": "Pmmm", "property": "electric field gradients and quadrupole couplings", "method": {"name": "r²SCAN", "program": "our DFT code", "known_error": "In our tests on 74 crystals, 83 quadrupole couplings of various elements lay typically 10% from the measured ones, and within 25% four times in five, though small ones can be far off."}, "notes": ["The gradients are for atoms at rest. Vzz is the tensor's principal value of largest size. A coupling is the size of eQVzz/h, for the isotope's tabulated quadrupole moment Q (Stone, IAEA, INDC(NDS)-0833, 2021). A site's number counts its element's sites in the structure's order."], "caution": "Some of these results are doubtful; see the notes after them.", "values": {"sites": {"Pd1": {"Vzz_1e21_V_per_m2": 0.68, "asymmetry": 0.36, "isotope": "105Pd", "quadrupole_coupling_size_MHz": 10.9, "highest_NQR_line_MHz": 3.18}, "Pd2": {"Vzz_1e21_V_per_m2": -2.35, "asymmetry": 0.24, "isotope": "105Pd", "quadrupole_coupling_size_MHz": 37.6, "highest_NQR_line_MHz": 11.1}, "Ag": {"Vzz_1e21_V_per_m2": -1.3, "asymmetry": 0.4}, "Zn1": {"Vzz_1e21_V_per_m2": 1.01, "asymmetry": 0.16, "Vzz_axis": "along a (towards a neighbouring Zn)", "isotope": "67Zn", "quadrupole_coupling_size_MHz": 2.97, "highest_NQR_line_MHz": 0.887}, "Zn2": {"Vzz_1e21_V_per_m2": -2.52, "asymmetry": 0.73, "Vzz_axis": "along c", "isotope": "67Zn", "quadrupole_coupling_size_MHz": 7.43, "highest_NQR_line_MHz": 2.05}, "Zn3": {"Vzz_1e21_V_per_m2": -1.47, "asymmetry": 0.07, "Vzz_axis": "along b", "isotope": "67Zn", "quadrupole_coupling_size_MHz": 4.32, "highest_NQR_line_MHz": 1.3}}}, "structure": {"cell": {"a": 2.935, "b": 4.409, "c": 8.842}, "sites": [["Pd", "1a", 0, 0, 0], ["Pd", "2r", 0, 0.5, 0.2498], ["Ag", "1c", 0, 0, 0.5], ["Zn", "1f", 0.5, 0.5, 0], ["Zn", "1h", 0.5, 0.5, 0.5], ["Zn", "2s", 0.5, 0, 0.2421]], "relaxed_in": "r²SCAN", "starting_structure": "a calculated one from the Alexandria database"}, "ground_state": {"method": "r²SCAN", "program": "our DFT code", "energy_above_hull_meV_per_atom": 27, "magnetic_order": "none"}, "notes_on_the_results": {"notes": ["The gradient at Pd1 and Pd2 is what is left of large parts that cancel. In our repeats of gradients over 0.3 × 10²¹ V/m² that passed our other checks, our DFT code's and VASP's sizes differed by over a quarter at 3 of 36 sites of Pd and 12 of 55 of Pt.", "At Pd1, Pd2 and Ag, a coarser mesh of k-points may change the gradient by up to a quarter, or by 0.04 × 10²¹ V/m² where it is small."]}, "run_times": {"this_property": ["Our DFT code, r²SCAN single point with electric field gradients, 2 runs (8 atoms): 14 s (1,500 k-points) and 25 s (3,528 k-points) on 16 vCPUs (AMD EPYC)."]}}